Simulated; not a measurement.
{"material": "amorphous La₀.₇Sc₀.₃O₁.₅ on InGaAs₂", "family": "amorphous insulators on silicon, germanium and other cubic channels", "design": {"channel": "InGaAs2", "host": "La", "guest": "Sc", "share": 0.3, "nitrogen": 0}, "what": "band alignment of amorphous La₀.₇Sc₀.₃O₁.₅ and InGaAs₂(001), as the mean of 10 stacks", "method": "A stack is periodic, with two abrupt interfaces on InGaAs₂(001), and has no native oxide, interlayer, hydrogen or fixed charge. Both of the channel's faces end in Ga and In. The insulator has just enough extra anions to take the electrons of the faces' cut bonds. The channel is an unstrained, ordered cell of eight atoms, and not a random alloy. The insulator was melted and quenched between the faces by the learned potential PET-MAD, with every mass set to 25 u, under restraints that keep the channel whole, its back bonds free of anions, the anions apart and the film unpolarised. Then r²SCAN relaxed it for up to about eight steps at one k-point, with the channel's inner planes held, and lined up the two sides by the potentials at their atoms. The insulator's edges are medians over 6 cells of the glass alone, which PET-MAD quenched and r²SCAN relaxed. They are from PBE0 with 1/ε∞ of exact exchange, in one snapshot of PET-MAD's zero-point and 300 K vibrations. The channel's edges are HSE06's at r²SCAN's lattice, with the valence edge raised as spin–orbit coupling raises r²SCAN's. The code is our DFT code, but for the channel's lattice and spin–orbit shift and the glass's ε∞, which are VASP's. The optical permittivity is from r²SCAN in VASP.", "check_against_measurements": {"summary": "This method failed its check, against internal photoemission from one group on 12 channels and photoemission from seven groups on silicon. Between channels, a change in the insulator's conduction edge over the channel's valence edge was 0.68 eV off (root mean square), where 0.5 was allowed and predicting no change gives 0.70. A change of insulator was 0.69 eV off for electrons, against 0.64, and 0.87 for holes, against 0.92. Without silica, both were about twice as far off as predicting no change. Against internal photoemission, the conduction edges of insulators other than silica lay 0.5 eV too low on silicon, on average, and 0.5 eV too high on germanium. Barriers for holes were 0.7 eV too high on average, and Al₂O₃'s and HfO₂'s on silicon 0.9 to 2.3 eV too high. Nine of the alloy channels weren't compared, SiGe among them. The channel's gap, which the barrier for electrons subtracts, is unchecked, as are the density, the permittivity and the bonds.", "properties": {}}, "caveats": ["The potential feels no long-range field, and it sets where the ions near the interface end up, and so the interface's dipole. Melting eight pairs again in r²SCAN moved their mean barriers by up to 0.7 eV, and the standard errors leave that out.", "A stack has a gap if r²SCAN gives it over 0.3 eV at its one k-point. The others are averaged in, and the mean is unsound if they are the majority.", "By our own rule, a cell is partly crystallised if its cations' strongest Bragg peak is over half a perfect crystal's. Glassy ones have 0.15 to 0.4 of it, and some lie between.", "The hybrid's gaps of these glasses can miss those of real films by about 2 eV either way. Silica's is 9.9 eV against a measured 8.9 (Afanas'ev and Stesmans, 2000)."], "percent_of_stacks_with_a_gap": 100.0, "channel_gap_ev": 0.52, "values": {"electron_barrier_ev": 2.641, "hole_barrier_ev": 2.011, "insulator_gap_ev": 5.173, "density_g_cm3": 5.447, "optical_permittivity": 4.137}, "standard_errors_of_sampling": {"electron_barrier_ev": 0.127, "hole_barrier_ev": 0.088, "insulator_gap_ev": 0.095, "density_g_cm3": 0.034, "optical_permittivity": 0.025}, "standard_deviation_between_stacks_ev": 0.263, "with_the_glass_edges_from": {"r2scan": {"electron_barrier_ev": 2.11, "hole_barrier_ev": 1.163}, "hse06": {"electron_barrier_ev": 2.47, "hole_barrier_ev": 1.826}, "dielectric_dependent_pbe0_at_rest": {"electron_barrier_ev": 2.801, "hole_barrier_ev": 2.187}}, "partly_crystallised_but_counted_with_the_rest": {"stacks": "0 of 10", "cells_of_the_glass": "0 of 6"}, "definitions": "The barrier for holes is the channel's valence edge less the insulator's, and that for electrons is the insulator's conduction edge less the channel's. By our own rule, the glass's valence edge passes over one filled level for every 20 anions, which in oxides usually puts it 0.2 to 0.7 eV under the highest, and with nitrogen can put it further. Its conduction edge passes over up to as many empty levels that are spread over fewer than ten atoms.", "run_times": ["r²SCAN and HSE06 on the channel's crystal in our DFT code (8 atoms): 279 s on 16 vCPUs (AMD EPYC).", "melt, quench and vibrations of the glass with PET-MAD, 6 runs (100 atoms): 1,691 to 1,967 s each on 4 vCPUs (AMD EPYC).", "r²SCAN relaxation of the glass in our DFT code, 6 runs (100 atoms): 163 to 811 s each on 16 vCPUs (AMD EPYC, Intel Xeon).", "levels of the glass in our DFT code, once with HSE06 and twice with dielectric-dependent PBE0, 6 runs (100 atoms): 260 to 1,423 s each on 16 vCPUs (AMD EPYC, Intel Xeon).", "melt and quench of the insulator on the channel with PET-MAD, 10 runs (225 atoms): 645 to 1,132 s each on 16 vCPUs (AMD EPYC, Intel Xeon).", "r²SCAN relaxation of the stack in our DFT code, 10 runs (225 atoms): 244 to 1,208 s each on 16 vCPUs (AMD EPYC, Intel Xeon)."]}